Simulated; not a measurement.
{"formula": "AgBiMo2O8", "space_group": "I-4", "property": "relaxed structure and formation energy", "method": {"name": "r²SCAN", "program": "dft", "known_error": "On oxides and halides in our tests, it missed measured formation enthalpies by 0.07 eV per atom and volumes by 1% on average. Its competing phases and elements may have used any of our builds. Put on one zero, their energies agreed within 0.13 meV per atom in nine of ten, but about one magnetic run in fifty ended in another state."}, "notes": ["A learned potential took the relaxation's first steps, and DFT finished it. No distortion of lower symmetry was looked for, except any that an order of spins or orbitals brings, so the crystal may be unstable against one.", "The values with spin–orbit coupling rest on a further run, with no atom moved. All the others leave it out. In our tests on four compounds of Pb, formation energies lay 0.12 eV per atom below measured enthalpies on average without the coupling, and 0.03 below with it.", "The hull is built from a list of measured and predicted phases of these elements, in the same method. Most of those were relaxed by a learned potential and then loosely by DFT, which in a few left the potential's cell as it was.", "In our tests the cohesive energies of 22 transition metals missed by 0.4 eV per atom on average, and a compound carries its elements' errors in proportion.", "Without spin–orbit coupling, which lowers free atoms of Tl, Pb, Bi and Po, the cohesive energy is too high.", "A label such as Mo1 counts that element's sites, in the structure's order.", "The formation energy is relative to fcc Ag, rhombohedral Bi, bcc Mo and O₂ molecules.", "Our list of phases has no other structure of this formula, so none was compared.", "r²SCAN puts Cu's and Ag's filled d levels too high, so such a compound's gap is typically 0.8 to 1.5 eV too narrow, and can close.", "With spin–orbit coupling a gap in r²SCAN is usually too narrow, so it needn't be nearer the real one than the gap without."], "structure": {"cell": {"a": 5.286, "c": 11.486}, "sites": [["Ag", "2a", 0, 0, 0], ["Bi", "2c", 0, 0.5, 0.25], ["Mo", "2b", 0, 0, 0.5], ["Mo", "2d", 0, 0.5, 0.75], ["O", "8g", 0.1443, 0.238, 0.4126], ["O", "8g", 0.1559, 0.7398, 0.8319]], "relaxed_in": "r²SCAN", "before_relaxation": {"source": "a calculated one from the Open Quantum Materials Database", "space_group": "I-4", "cell": {"a": 5.264, "c": 11.434}, "sites": [["Ag", "2a", 0, 0, 0], ["Bi", "2c", 0, 0.5, 0.25], ["Mo", "2b", 0, 0, 0.5], ["Mo", "2d", 0, 0.5, 0.75], ["O", "8g", 0.1502, 0.2394, 0.4115], ["O", "8g", 0.1588, 0.7424, 0.8334]]}}, "values": {"formation_energy_eV_per_atom": -1.765, "energy_above_hull_meV_per_atom": 0, "cohesive_energy_eV_per_atom": 5.03, "band_gap_eV": 2.37, "gap_is_direct": false, "least_direct_gap_eV": 2.45, "density_g_per_cm3": 6.59, "volume_Å3_per_atom": 13.37, "magnetic_order": "none", "formation_energy_with_spin_orbit_eV_per_atom": -1.717, "band_gap_with_spin_orbit_eV": 1.93, "least_direct_gap_with_spin_orbit_eV": 2.01, "dimensions_of_bonding": 3, "is_polar": false, "nearest_neighbours_Å": {"Mo–O": 1.78, "Bi–O": 2.45, "Ag–O": 2.51}, "neighbours": {"Ag": "8 O (4 at 2.51 and 4 at 2.54 Å) [AgO₈ triangular dodecahedron]", "Bi": "8 O (4 at 2.45 and 4 at 2.47 Å) [BiO₈ triangular dodecahedron]", "Mo1": "4 O at 1.78 Å [MoO₄ tetrahedron]", "Mo2": "4 O at 1.78 Å [MoO₄ tetrahedron, angles 106 to 116°]", "O1": "1 Mo at 1.78 Å, 1 Bi at 2.45 Å and 1 Ag at 2.54 Å", "O2": "1 Mo at 1.78 Å, 1 Bi at 2.47 Å and 1 Ag at 2.51 Å"}, "shortest_distances_of_other_pairs_Å": {"Ag–Mo": 3.74, "Bi–Mo": 3.74, "Ag–Bi": 3.9, "Mo–Mo": 3.9}, "lowest_mixture_of_other_formulas": [{"formula": "Bi2Mo2O9", "space_group": "P2_1/c", "share_of_atoms": 0.542, "formation_energy_eV_per_atom": -1.857, "structure_is_from": "the Materials Project"}, {"formula": "Ag2Mo2O7", "space_group": "P2_1/c", "share_of_atoms": 0.458, "formation_energy_eV_per_atom": -1.599, "structure_is_from": "the Materials Project"}], "energy_above_that_mixture_meV_per_atom": -26}, "notes_on_the_results": {"notes": ["Through its 8 O, Ag shares edges with 4 Bi, and corners with 8 Mo. Through its 8 O, Bi shares edges with 4 Ag, and corners with 8 Mo. Through its 4 O, each Mo shares corners with 4 Ag and 4 Bi.", "The relaxed crystal is itself among the listed phases, one from OQMD.", "No moments survive from a start with parallel spins.", "The band gap is indirect, from the zone-boundary point k = (0, 0, 1) to a point near k = (0.47, 0.01, 0). The least direct gap lies at a point near k = (0.05, 0.47, 0). Here k is in the reciprocal axes of the conventional cell."]}, "run_times": {"relaxation_and_ground_state": ["The learned potential PET-MAD, first guess at the structure, which DFT may not use (12 atoms): 11 s on 4 vCPUs (AMD EPYC).", "r²SCAN single point, 3 runs (12 atoms): from 7 s (36 k-points) to 20 s (245 k-points) on 4 vCPUs (AMD EPYC), summing to 44 s.", "r²SCAN relaxation (12 atoms, 75 k-points, 5 steps): 13 s on 4 vCPUs (AMD EPYC).", "r²SCAN single point with band energies, 3 runs (12 atoms, 75 k-points): from 9 s (bands at 24 k-points) to 21 s (bands at 82 k-points) on 4 vCPUs (AMD EPYC), summing to 41 s.", "r²SCAN+SOC single point with band energies, 2 runs (12 atoms, 36 k-points): 9 s (bands at 11 k-points) and 14 s (with a search for the band edges over many further k-points) on 16 vCPUs (AMD EPYC).", "Together these used 13 vCPU-minutes."]}}